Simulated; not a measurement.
{"formula": "KPbBeBr5", "space_group": "C2/c", "property": "relaxed structure and formation energy", "method": {"name": "r²SCAN+rVV10", "program": "dft"}, "notes": ["A learned potential took the relaxation's first steps, and DFT finished it. No distortion of lower symmetry was looked for, except any that an order of spins or orbitals brings, so the crystal may be unstable against one.", "The values with spin–orbit coupling rest on a further run, with no atom moved. All the others leave it out. In our tests on four compounds of Pb, formation energies lay 0.12 eV per atom below measured enthalpies on average without the coupling, and 0.03 below with it.", "The hull is built from a list of measured and predicted phases of these elements, in the same method. Most of those were relaxed by a learned potential and then loosely by DFT, which in a few left the potential's cell as it was.", "Without spin–orbit coupling, which lowers free atoms of Tl, Pb, Bi and Po, the cohesive energy is too high.", "A label such as Br1 counts that element's sites, in the structure's order.", "The formation energy is relative to bcc K, fcc Pb, hcp Be and solid Br₂.", "Our list of phases has no other structure of this formula, so none was compared.", "Without spin–orbit coupling, the gap in r²SCAN+rVV10 of a halide of Tl or Pb is typically about 10% too narrow.", "With spin–orbit coupling a gap in r²SCAN+rVV10 is usually too narrow, so it needn't be nearer the real one than the gap without."], "structure": {"cell": {"a": 9.27, "b": 12.36, "c": 10.132, "beta": 114.6}, "sites": [["K", "4e", 0, 0.3659, 0.25], ["Pb", "4a", 0, 0, 0], ["Be", "4e", 0, 0.6876, 0.25], ["Br", "4e", 0, 0.1128, 0.25], ["Br", "8f", 0.1306, 0.2137, 0.6566], ["Br", "8f", 0.1611, 0.4157, 0.9305]], "relaxed_in": "r²SCAN+rVV10", "before_relaxation": {"source": "a calculated one from the Alexandria database", "space_group": "C2/c", "cell": {"a": 9.562, "b": 12.43, "c": 10.594, "beta": 115.03}, "sites": [["K", "4e", 0, 0.3599, 0.25], ["Pb", "4a", 0, 0, 0], ["Be", "4e", 0, 0.6867, 0.25], ["Br", "4e", 0, 0.1036, 0.25], ["Br", "8f", 0.1242, 0.2151, 0.6562], ["Br", "8f", 0.1616, 0.4179, 0.9199]]}}, "values": {"formation_energy_eV_per_atom": -1.282, "energy_above_hull_meV_per_atom": 57, "cohesive_energy_eV_per_atom": 3.2, "band_gap_eV": 3.51, "gap_is_direct": false, "least_direct_gap_eV": 3.68, "density_g_per_cm3": 4.12, "volume_Å3_per_atom": 32.99, "magnetic_order": "none", "formation_energy_with_spin_orbit_eV_per_atom": -1.244, "band_gap_with_spin_orbit_eV": 2.85, "least_direct_gap_with_spin_orbit_eV": 2.98, "dimensions_of_bonding": 3, "is_polar": false, "nearest_neighbours_Å": {"Be–Br": 2.19, "Pb–Br": 2.89, "K–Br": 3.13}, "neighbours": {"K": "5 Br (1 at 3.13, 2 at 3.25 and 2 at 3.30 Å)", "Pb": "6 Br (2 at 2.89, 2 at 3.06 and 2 at 3.10 Å) [PbBr₆ octahedron, angles 84 to 96°]", "Be": "4 Br (2 at 2.19 and 2 at 2.22 Å) [BeBr₄ tetrahedron, angles 106 to 112°]", "Br1": "2 Pb at 2.89 Å and 1 K at 3.13 Å", "Br2": "1 Be at 2.19 Å, 1 Pb at 3.06 Å and 1 K at 3.30 Å", "Br3": "1 Be at 2.22 Å, 1 Pb at 3.10 Å and 1 K at 3.25 Å"}, "shortest_distances_of_other_pairs_Å": {"K–Be": 3.98}, "lowest_mixture_of_other_formulas": [{"formula": "KPb2Br5", "space_group": "P2_1/c", "share_of_atoms": 0.5, "formation_energy_eV_per_atom": -1.308, "structure_is_from": "the Materials Project"}, {"formula": "BeBr2", "space_group": "Ibam", "share_of_atoms": 0.281, "formation_energy_eV_per_atom": -1.137, "structure_is_from": "the Materials Project"}, {"formula": "K2BeBr4", "space_group": "P2_1/m", "share_of_atoms": 0.219, "formation_energy_eV_per_atom": -1.668, "structure_is_by_analogy": true}], "energy_above_that_mixture_meV_per_atom": 57}, "notes_on_the_results": {"notes": ["Through its 6 Br, Pb shares corners with 2 Pb (Pb–Br–Pb 122°) and 4 Be. Through its 4 Br, Be shares corners with 4 Pb. That count leaves out K.", "No moments survive from a start with parallel spins.", "The band gap is indirect, from the zone-boundary point k = (0, 1, 0) to Γ. The least direct gap lies at the zone-boundary point k = (0.5, 0.5, 0). Here k is in the reciprocal axes of the conventional cell."], "on_the_method": {"known_error": "On compounds with a large volume per atom in our tests, it missed measured formation enthalpies by 0.06 eV per atom and volumes by 1.7% on average. Its competing phases and elements may have used any of our builds. Put on one zero, their energies agreed within 0.13 meV per atom in nine of ten, but about one magnetic run in fifty ended in another state."}}, "run_times": {"relaxation_and_ground_state": ["The learned potential PET-MAD, first guess at the structure, which DFT may not use (16 atoms): 12 s on 4 vCPUs (AMD EPYC).", "r²SCAN+rVV10 single point, 2 runs (16 atoms): 11 s (3×3×3 k-mesh, spin-polarised) and 19 s (84 k-points) on 16 vCPUs (Intel Xeon).", "r²SCAN+rVV10 single point (16 atoms, 16 k-points): 14 s on 4 vCPUs (Intel Xeon).", "r²SCAN+rVV10 relaxation (16 atoms, 3×3×3 k-mesh, 5 steps): 17 s on 16 vCPUs (Intel Xeon).", "r²SCAN+rVV10 single point with band energies, 2 runs (16 atoms, 3×3×3 k-mesh): 14 s (bands at 41 k-points) and 17 s (bands at 52 k-points) on 16 vCPUs (Intel Xeon).", "r²SCAN+rVV10+SOC single point with band energies, 2 runs (16 atoms, 16 k-points): 22 s (bands at 11 k-points) and 23 s (with a search for the band edges over many further k-points) on 16 vCPUs (Intel Xeon).", "Together these used 35 vCPU-minutes."]}}